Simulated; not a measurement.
{"formula": "InTiNbO6", "space_group": "P-31c", "property": "electric field gradients and quadrupole couplings", "method": {"name": "r²SCAN", "program": "dft", "known_error": "In our tests on 74 crystals, 83 quadrupole couplings of various elements lay typically 10% from the measured ones, and within 25% four times in five, though small ones can be far off."}, "notes": ["The gradients are for atoms at rest. Vzz is the tensor's principal value of largest size. A coupling is the size of eQVzz/h, for the isotope's tabulated quadrupole moment Q (Stone, IAEA, INDC(NDS)-0833, 2021).", "Spin–orbit coupling is left out, which can move the gradients at and beside In. In our tests it moved some heavy elements' by next to nothing, and Bi's in Bi₂Se₃ by over half.", "The remaining notes are on the crystal's structure and ground state.", "In a wide-gap oxide of Ti, V, Nb, Ta, Mo or W, the gap in r²SCAN is typically 0 to 15% below the measured edge of absorption, by our tests."], "values": {"sites": {"In": {"Vzz_1e21_V_per_m2": 0.142, "asymmetry": 0.0, "Vzz_axis": "along c", "isotope": "115In", "quadrupole_coupling_size_MHz": 2.64, "highest_NQR_line_MHz": 0.441}, "Ti": {"Vzz_1e21_V_per_m2": 1.21, "asymmetry": 0.0, "isotope": "49Ti", "quadrupole_coupling_size_MHz": 7.2, "highest_NQR_line_MHz": 1.54}, "Nb": {"Vzz_1e21_V_per_m2": 5.2, "asymmetry": 0.0, "isotope": "93Nb", "quadrupole_coupling_size_MHz": 40.2, "highest_NQR_line_MHz": 6.7}, "O": {"Vzz_1e21_V_per_m2": 4.65, "asymmetry": 0.31, "isotope": "17O", "quadrupole_coupling_size_MHz": 2.88, "highest_NQR_line_MHz": 0.847}}}, "structure": {"cell": {"a": 5.138, "c": 9.151}, "sites": [["In", "2b", 0, 0, 0], ["Ti", "2c", "1/3", "2/3", 0.25], ["Nb", "2d", "2/3", "1/3", 0.25], ["O", "12i", 0.0037, 0.3544, 0.1351]], "relaxed_in": "r²SCAN", "starting_structure": "a calculated one from the Alexandria database"}, "ground_state": {"method": "r²SCAN", "program": "dft", "energy_above_hull_meV_per_atom": 43, "magnetic_order": "none"}, "notes_on_the_results": {"notes": ["By Löwdin's projections, In's p orbital along the axis of Vzz holds 0.37 electrons, and the two across it 0.38 each on average. These counts move charge from anions to cations, so they compare only between sites with like neighbours, and to about 0.03 electron. In our tests an imbalance of under 0.2 electron followed the gradient poorly."]}, "run_times": {"this_property": ["r²SCAN single point with electric field gradients (18 atoms, 256 k-points): 14 s on 4 vCPUs (AMD EPYC).", "r²SCAN single point (18 atoms, 256 k-points): 16 s on 4 vCPUs (AMD EPYC).", "Together these used 2.0 vCPU-minutes."]}}